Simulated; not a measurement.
{"formula": "Sc2AlMoO6", "space_group": "R3", "property": "phonon spectrum", "method": {"name": "harmonic phonons by finite displacements in r²SCAN+U", "program": "Our DFT code for the forces and phonopy 4.13 for the interpolation, with our own scripts for the force constants and sums", "known_error": "In our tests of r²SCAN on magnetic insulators, mostly with a U, the highest optical frequency at Γ, without any longitudinal shift, was typically 1% from the measured one and at worst 35% (17 crystals), and the entropy, which lacks the spins' part, up to 22% too low (4)."}, "notes": ["The force constants are from frozen waves at 8 distinct wavevectors, on a superlattice that is at least 10 Å across.", "Its magnetic state has less symmetry than its space group, as has any distortion that comes with it, which can split modes, and where it makes two kinds of one named point, the softer is listed.", "The LO–TO splitting is from Born charges and ε∞ found by perturbation theory in our DFT code with PBEsol+U, on the crystal as relaxed in PBEsol+U, with a U of 4.38 eV on Mo, so the longitudinal modes and the highest frequency are less sure than the rest.", "The optical frequencies at Γ are without the shift of the longitudinal modes.", "The sums over the modes are given whether or not the crystal survives to each temperature, and leave out anharmonicity, thermal expansion and the spins' part.", "An instability between the calculated wavevectors could be missed, as could a weak one to a uniform strain.", "The Debye temperature is that of a Debye spectrum with the same mean frequency, and can lie far from the usual one, which rests on the sound waves.", "The dispersion's lines are in the reciprocal axes of the conventional cell, and run from Γ up to the wave that doubles the primitive cell. A point with * is interpolated, which is least sure for the lowest branches, and can make a real mode imaginary. At ζ = 0 the longitudinal modes have their shift for that direction. The moments make some equivalent directions unlike. Each line is only one of those, and its indices don't say which.", "Wavevectors q are in the reciprocal axes of the conventional cell.", "The remaining notes are on the crystal's structure and ground state.", "In r²SCAN+U, our DFT code puts Mo₂O₃, of which our lists have no measured sample, 0.2 eV per Mo below a mixture of Mo and MoO₂, with the metal at its fitted energy. VASP, whose U acts on other orbitals, puts it 0.1 eV above. So the energy of a reaction in which trivalent Mo changes its valence is unsure by a few tenths of an eV per Mo, which can bear on the energy above the hull.", "The gap in r²SCAN+U may be too narrow, but a U on Mo or W can also open a gap in a crystal that is really a metal.", "r²SCAN+U can choose the wrong magnetic order, or give one to a crystal that really has none."], "values": {"has_imaginary_modes": false, "highest_frequency_cm-1": 727, "optical_frequencies_at_gamma_cm-1": [212, 253, 253, 264, 278, 278, 311, 311, 334, 346, 346, 404, 404, 404, 435, 439, 440, 463, 483, 483, 524, 546, 546, 595, 596, 622, 682], "highest_longitudinal_frequency_at_gamma_cm-1": 727, "frequencies_at_zone_boundary_cm-1": {"q = (1/2, 0, 1/2)": [132, 142, 160, 173, 195, 226, 270, 282, 291, 304, 308, 328, 334, 346, 374, 413, 415, 427, 432, 444, 463, 505, 507, 529, 541, 572, 623, 651, 697, 707], "q = (0, 1/2, 1)": [132, 150, 183, 190, 201, 217, 238, 240, 275, 293, 309, 326, 348, 362, 379, 403, 422, 435, 446, 456, 481, 500, 524, 525, 535, 571, 617, 646, 670, 695], "q = (0, 0, 3/2)": [142, 142, 175, 178, 178, 217, 258, 281, 281, 316, 330, 330, 346, 347, 372, 415, 415, 438, 438, 442, 482, 482, 528, 529, 550, 606, 606, 607, 697, 717]}, "dispersion_cm-1": {"(ζ, 0, 0)": {"ζ = 0": [0, 0, 0, 212, 253, 257, 264, 277, 282, 311, 315, 334, 346, 358, 404, 404, 406, 435, 439, 463, 472, 483, 525, 533, 545, 593, 595, 622, 682, 727], "ζ = 3/4*": [123, 129, 175, 194, 208, 212, 246, 270, 278, 311, 318, 332, 342, 355, 375, 410, 416, 432, 439, 459, 481, 488, 521, 527, 548, 574, 610, 637, 694, 705], "ζ = 3/2": [132, 150, 183, 190, 201, 217, 238, 240, 275, 293, 309, 326, 348, 362, 379, 403, 422, 435, 446, 456, 481, 500, 524, 525, 535, 571, 617, 646, 670, 695]}, "(ζ, ζ, 0)": {"ζ = 0": [0, 0, 0, 212, 253, 257, 264, 277, 282, 311, 315, 334, 346, 358, 404, 404, 406, 435, 439, 463, 472, 483, 525, 533, 545, 593, 595, 622, 682, 727], "ζ = 1/3*": [141, 152, 164, 180, 191, 222, 238, 259, 289, 298, 312, 335, 352, 362, 374, 399, 422, 435, 439, 450, 463, 496, 508, 529, 536, 568, 624, 656, 687, 696], "ζ = 1/2": [132, 150, 183, 190, 201, 217, 238, 240, 275, 293, 309, 326, 348, 362, 379, 403, 422, 435, 446, 456, 481, 500, 524, 525, 535, 571, 617, 646, 670, 695]}, "(0, 0, ζ)": {"ζ = 0": [0, 0, 0, 213, 253, 253, 277, 278, 280, 311, 311, 346, 346, 384, 404, 404, 404, 438, 439, 440, 483, 483, 506, 545, 546, 595, 596, 620, 681, 710], "ζ = 3/4*": [86, 87, 132, 208, 216, 224, 265, 277, 287, 318, 321, 342, 350, 355, 388, 405, 414, 437, 438, 443, 482, 485, 530, 532, 540, 596, 608, 612, 692, 713], "ζ = 3/2": [142, 142, 175, 178, 178, 217, 258, 281, 281, 316, 330, 330, 346, 347, 372, 415, 415, 438, 438, 442, 482, 482, 528, 529, 550, 606, 606, 607, 697, 717]}}, "density_of_states": {"bin_width_cm-1": 40, "percent_of_modes": [0, 0, 2, 5, 8, 6, 6, 9, 9, 5, 11, 7, 7, 8, 3, 4, 3, 6, 0]}, "mean_frequency_cm-1": 393, "mean_frequency_by_element_cm-1": {"Sc": 284, "Al": 389, "Mo": 232, "O": 456}, "debye_temperature_of_the_mean_frequency_K": 753, "widest_gap_cm-1": 12, "branch_groups": [{"branches": 25, "range_cm-1": [0, 553], "kinetic_energy_percent": {"O": 54, "Sc": 23, "Mo": 12, "Al": 11}}, {"branches": 3, "range_cm-1": [563, 658], "kinetic_energy_percent": {"O": 94}}, {"branches": 2, "range_cm-1": [670, 727], "kinetic_energy_percent": {"O": 85}}], "zero_point_energy_meV_per_atom": 73.0, "vibrational_free_energy_meV_per_atom": {"50 K": 73, "100 K": 72, "200 K": 67, "298 K": 54, "600 K": -19, "1000 K": -170}, "vibrational_entropy_J_per_K_mol_atoms": {"50 K": 0.4, "100 K": 2.4, "200 K": 8.9, "298 K": 15.3, "600 K": 30.0, "1000 K": 42.1}, "isochoric_heat_capacity_J_per_K_mol_atoms": {"50 K": 1.2, "100 K": 5.4, "200 K": 13.7, "298 K": 18.4, "600 K": 22.9, "1000 K": 24.2}, "isochoric_specific_heat_at_298_K_J_per_g_K": 0.595, "mean_on_site_force_constant_N_per_m": {"Sc": 254, "Al": 266, "Mo": 384, "O": 216}, "rms_displacement_along_one_axis_at_298_K_Å": {"Sc": 0.062, "Al": 0.061, "Mo": 0.053, "O": 0.069}, "rms_displacement_along_one_axis_at_0_K_Å": {"Sc": 0.04, "Al": 0.043, "Mo": 0.031, "O": 0.052}, "rms_displacement_by_axis_at_298_K_Å": {"Sc": {"c": 0.065, "perpendicular to c": 0.061}, "Al": {"c": 0.063, "perpendicular to c": 0.06}, "Mo": {"c": 0.055, "perpendicular to c": 0.052}, "O": {"c": 0.072, "perpendicular to c": 0.067}}}, "structure": {"cell": {"a": 5.21, "c": 13.876}, "sites": [["Sc", "3a", 0, 0, 0], ["Sc", "3a", 0, 0, 0.5], ["Al", "3a", 0, 0, 0.2084], ["Mo", "3a", 0, 0, 0.7087], ["O", "9b", 0.0342, 0.3341, 0.2748], ["O", "9b", 0.0517, 0.6756, 0.782]], "relaxed_in": "r²SCAN+U (U = 2.7 eV on Mo)", "starting_structure": "a calculated one from the Alexandria database"}, "ground_state": {"method": "r²SCAN+U", "program": "our DFT code", "energy_above_hull_meV_per_atom": 58, "magnetic_order": "antiferromagnetic"}, "notes_on_the_results": {"notes": ["The zone's boundary is listed only where a wave doubles the cell. The softest mode there has 53% of its kinetic energy on Mo, 25% on Sc and 22% on O. Mo moves furthest.", "The forces are those of its calculated antiferromagnetic order at 0 K."]}, "run_times": {"this_property": ["Our DFT code, r²SCAN+U single point, 280 runs (spin-polarised): from 9 s (20 atoms, 96 k-points) to 77 s (40 atoms, 48 k-points) on 16 vCPUs, summing to 2.9 h.", "Our DFT code, PBEsol+U single point (20 atoms, 48 k-points, spin-polarised): 31 s on 4 vCPUs (Intel Xeon).", "Our DFT code, PBEsol+U single point (20 atoms, 192 k-points, spin-polarised): 36 s on 16 vCPUs (Intel Xeon).", "Our DFT code, PBEsol+U relaxation (20 atoms, 48 k-points, spin-polarised, 6 steps): 17 s on 16 vCPUs (AMD EPYC).", "Our DFT code, PBEsol+U single point with band energies, 2 runs (20 atoms, 192 k-points, spin-polarised): 41 s (bands at 61 k-points) and 55 s (bands at 154 k-points) on 16 vCPUs (Intel Xeon).", "Our DFT code, PBEsol+U DFPT permittivity and Born charges with their ground state (20 atoms, 48 k-points, further k-points of its own for the field's response, spin-polarised): 20 s on 16 vCPUs (AMD EPYC).", "phonopy, phonon spectrum and thermal properties from given force constants (10 atoms): 5 s on 4 vCPUs (AMD EPYC).", "phonopy, phonon density of states from given force constants (10 atoms): 3 s on 4 vCPUs (AMD EPYC).", "phonopy, phonon dispersion from given force constants (10 atoms): 2 s on 4 vCPUs (AMD EPYC).", "Together these used 47 vCPU-hours."]}}